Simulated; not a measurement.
{"formula": "Mg7Bi3N2", "space_group": "Cmmm", "property": "one free layer's structure and bands, and the energy to peel it off the crystal", "method": {"name": "r²SCAN+rVV10", "program": "dft", "known_error": "In our tests its exfoliation energies lay within the wide scatter of measurements for three crystals and 35% under the one measurement for a fourth, and of gapless layers only graphene has been compared, whose work function it put 0.3 eV too low."}, "notes": ["The layer's values leave out spin–orbit coupling.", "The layer was relaxed with about 14 Å of vacuum between its images, keeping its symmetry, and wasn't tested for distortions or unstable vibrations. Its cell is converged to about 0.3% by its stress, with any steps made between relaxations in fixed cells.", "The space group and the ground state are the bulk crystal's, as are the sizes of the errors in the later notes, though their warnings about the method hold for the layer too."], "caution": "Some of these results are doubtful; see the notes after them.", "structure": {"free_layer": {"layer_group_in_its_standard_setting": "p4/mmm", "cell": {"a": 4.276, "b": 4.276, "gamma": 90.0}, "columns": ["element", "x", "y", "height_Å"], "atoms": [["Mg", 0.0, 0.0, -4.336], ["Mg", 0.0, 0.5, -2.252], ["Mg", 0.5, 0.0, -2.252], ["Mg", 0.0, 0.0, 0.0], ["Mg", 0.0, 0.5, 2.252], ["Mg", 0.5, 0.0, 2.252], ["Mg", 0.0, 0.0, 4.336], ["Bi", 0.5, 0.5, -4.804], ["Bi", 0.5, 0.5, 0.0], ["Bi", 0.5, 0.5, 4.804], ["N", 0.0, 0.0, -2.207], ["N", 0.0, 0.0, 2.207]], "relaxed_in": "r²SCAN+rVV10"}, "bulk_crystal": {"cell": {"a": 4.321, "b": 24.914, "c": 4.322}, "sites": [["Mg", "2a", 0, 0, 0], ["Mg", "4i", 0, 0.1736, 0], ["Mg", "4i", 0, 0.4107, 0], ["Mg", "4j", 0, 0.09, 0.5], ["Bi", "2c", 0.5, 0, 0.5], ["Bi", "4j", 0, 0.3126, 0.5], ["N", "4i", 0, 0.0877, 0]], "relaxed_in": "r²SCAN+rVV10", "starting_structure": "a calculated one from the Alexandria database"}}, "values": {"exfoliation_energy_meV_per_Å2": 22.8, "exfoliation_energy_meV_per_atom": 35, "exfoliation_energy_from_a_better_stacking_meV_per_Å2": 51.4, "layer_band_gap_eV": 0.0, "layer_states_at_fermi_level_per_eV_per_atom": 0.22, "layer_work_function_eV": 4.81, "layer_magnetic_order": "none", "layer_thickness_between_outermost_nuclei_Å": 9.61, "layer_strain_when_freed_percent": -1.1, "layer_spacing_in_the_crystal_Å": 12.46, "shortest_contact_between_layers_Å": 3.79}, "ground_state": {"method": "r²SCAN+rVV10", "program": "dft", "energy_above_hull_meV_per_atom": 82, "magnetic_order": "none"}, "notes_on_the_results": {"notes": ["By an estimate from runs of rigid layers, the crystal would gain 28.6 meV/Å² by sliding its layers to another stacking.", "The shortest contact between the crystal's layers is Bi–Bi, which may be partly a chemical bond, unlike those in the van der Waals crystals of our tests.", "The remaining notes are on the crystal's structure and ground state.", "Spin–orbit coupling takes the ground state's density of states at the Fermi level from 0.31 to 0.23 per eV per atom."]}, "run_times": {"this_property": ["r²SCAN+rVV10 single point, 21 runs (12 atoms): from 12 s (169 k-points, cell with vacuum) to 98 s (1,014 k-points) on 16 vCPUs, summing to 11 min.", "r²SCAN+rVV10 single point (12 atoms, 169 k-points, cell with vacuum): 25 s on 4 vCPUs (Intel Xeon).", "r²SCAN+rVV10 relaxation in a fixed cell, 3 runs (12 atoms, 169 k-points, cell with vacuum, 4 steps): 7 to 9 s each on 16 vCPUs (AMD EPYC), summing to 23 s.", "r²SCAN+rVV10 single point with band energies (12 atoms, 169 k-points, bands at 75 k-points, cell with vacuum): 10 s on 16 vCPUs (AMD EPYC).", "Together these used 3.2 vCPU-hours."]}}